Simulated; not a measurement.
{"formula": "CrPd5Te", "space_group": "P4/mmm", "property": "relaxed structure and formation energy", "method": {"name": "r²SCAN", "program": "dft", "known_error": "On magnetic metals in our tests, it missed measured formation enthalpies by 0.08 eV per atom and volumes by 2% on average. Its competing phases and elements may have used any of our builds. Put on one zero, their energies agreed within 0.13 meV per atom in nine of ten, but about one magnetic run in fifty ended in another state."}, "notes": ["A learned potential took the relaxation's first steps, and DFT finished it. No distortion of lower symmetry was looked for, except any that an order of spins or orbitals brings, so the crystal may be unstable against one.", "The values with spin–orbit coupling rest on a further run, with no atom moved and the spins started along c. All the others leave it out.", "The hull is built from a list of measured and predicted phases of these elements, in the same method. Most of those were relaxed by a learned potential and then loosely by DFT, which in a few left the potential's cell as it was.", "In our tests the cohesive energies of 22 transition metals missed by 0.4 eV per atom on average, and a compound carries its elements' errors in proportion.", "The states at the Fermi level are averaged over about 0.1 eV.", "A label such as Pd1 counts that element's sites, in the structure's order.", "Our list of phases has no other structure of this formula, so none was compared.", "r²SCAN can give a metal moments that are too large, or that the real one lacks, and can choose the wrong order."], "values": {"formation_energy_eV_per_atom": -0.221, "energy_above_hull_meV_per_atom": 18, "cohesive_energy_eV_per_atom": 3.97, "band_gap_eV": 0.0, "states_at_fermi_level_per_eV_per_atom": 0.68, "unenhanced_sommerfeld_coefficient_mJ_per_K2_per_mol_of_atoms": 1.61, "density_g_per_cm3": 10.01, "volume_Å3_per_atom": 16.86, "magnetic_order": "antiferromagnetic", "kind_of_order_is_decided_in_this_method": true, "net_moment_μB_per_formula_unit": 0.0, "formation_energy_with_spin_orbit_eV_per_atom": -0.214, "band_gap_with_spin_orbit_eV": 0.0, "states_at_fermi_level_with_spin_orbit_per_eV_per_atom": 0.68, "dimensions_of_bonding": 3, "is_polar": false, "nearest_neighbours_Å": {"Pd–Te": 2.68, "Cr–Pd": 2.77, "Pd–Pd": 2.77}, "neighbours": {"Cr": "12 Pd (8 at 2.77 and 4 at 2.82 Å) [cuboctahedron]", "Pd1": "8 Pd at 2.77 Å and 4 Cr at 2.82 Å [cuboctahedron]", "Pd2": "2 Te at 2.68 Å, 2 Cr at 2.77 Å and 6 Pd (2 at 2.77 and 4 at 2.82 Å)", "Te": "8 Pd at 2.68 Å [distorted TePd₈ cube]"}, "shortest_distances_of_other_pairs_Å": {"Cr–Cr": 3.98}, "lowest_mixture_of_other_formulas": [{"formula": "CrPd3", "space_group": "Pm-3m", "share_of_atoms": 0.571, "formation_energy_eV_per_atom": -0.161, "structure_is_from": "the Materials Project"}, {"formula": "Pd3Te2", "space_group": "R32", "share_of_atoms": 0.306, "formation_energy_eV_per_atom": -0.398, "structure_is_from": "OQMD"}, {"formula": "Pd5Te", "space_group": "C2/m", "share_of_atoms": 0.122, "formation_energy_eV_per_atom": -0.208, "structure_is_by_analogy": true}], "energy_above_that_mixture_meV_per_atom": 18}, "structure": {"cell": {"a": 3.981, "c": 7.446}, "sites": [["Cr", "1a", 0, 0, 0], ["Pd", "1c", 0.5, 0.5, 0], ["Pd", "4i", 0, 0.5, 0.2591], ["Te", "1d", 0.5, 0.5, 0.5]], "relaxed_in": "r²SCAN", "before_relaxation": {"source": "a calculated one from the Alexandria database", "space_group": "P4/mmm", "cell": {"a": 4.008, "c": 7.488}, "sites": [["Cr", "1a", 0, 0, 0], ["Pd", "1c", 0.5, 0.5, 0], ["Pd", "4i", 0, 0.5, 0.2582], ["Te", "1d", 0.5, 0.5, 0.5]]}}, "notes_on_the_results": {"notes": ["The formation energy is relative to antiferromagnetic bcc Cr, fcc Pd (ferromagnetic in r²SCAN, unlike the real metal; the moments lower that metal by about 10 meV per Pd atom) and trigonal Te."]}, "run_times": {"relaxation_and_ground_state": ["The learned potential PET-OMat, first guess at the structure, which DFT may not use (7 atoms): 8 s on 4 vCPUs (Intel Xeon).", "r²SCAN single point, 9 runs (spin-polarised): from 10 s (7 atoms, 72 k-points) to 35 s (7 atoms, 810 k-points) on 4 vCPUs (AMD EPYC), summing to 3.0 min.", "r²SCAN single point, 3 runs (14 atoms, spin-polarised): from 11 s (192 k-points, light settings) to 20 s (392 k-points) on 16 vCPUs (AMD EPYC), summing to 42 s.", "r²SCAN relaxation, 2 runs (spin-polarised): 9 s (7 atoms, 384 k-points, 5 steps) and 13 s (14 atoms, 200 k-points, 4 steps) on 16 vCPUs (AMD EPYC).", "r²SCAN relaxation (14 atoms, 200 k-points, spin-polarised, 5 steps): 4.7 min on 16 vCPUs (AMD EPYC).", "r²SCAN single point, 2 runs (14 atoms, 392 k-points, spin-polarised): 2.2 to 2.4 min each on 16 vCPUs (AMD EPYC).", "r²SCAN single point with band energies (14 atoms, 392 k-points, bands at 99 k-points, spin-polarised): 25 s on 16 vCPUs (AMD EPYC).", "r²SCAN single point with density of states (14 atoms, 75 k-points, 600-point k-mesh for the density of states, spin-polarised): 17 s on 16 vCPUs (AMD EPYC).", "r²SCAN+SOC single point with density of states (14 atoms, 75 k-points, 600-point k-mesh for the density of states): 47 s on 16 vCPUs (AMD EPYC).", "Together these used 3.4 vCPU-hours."]}}